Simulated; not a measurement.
{"formula": "W10O29", "space_group": "P2/m", "property": "surface energy and work function", "of": {"face": "(1 0 0)", "terminations": ["O, with WO at 0.22 Å, O at 0.43 Å, O at 0.61 Å and O at 1.00 Å beneath it as cut", "WO, with O at 0.22 Å, O at 0.39 Å and O at 0.78 Å beneath it as cut"]}, "method": {"name": "r²SCAN on a slab", "program": "dft", "known_error": "In our r²SCAN tests, work functions were 0.2 eV too low on average and up to 0.7 (37 faces of 16 crystals), and five elements' mean surface energies within 21% of measurement; compounds' are untested."}, "notes": ["The surface stress is rough: in our test on one face of a metal, it went from 0.8 to 1.9 N/m with the mesh and the thickness.", "The cut breaks 7.8 W–O (1.83 to 2.07 Å) bonds per nm², for the two new faces together.", "The slab's two sides differ, so its energy and stress are their means, and any pair of numbers is in the order of the terminations.", "The slab's atoms weren't shaken in DFT, so any distortion that orders the orbitals at the face may have been missed. In our tests with a U on six faces whose ions have a choice of orbitals, shaking lowered two surface energies, by 12 and 23%.", "The slab is bare and stoichiometric. A learned potential (PET-OMat) chose its cut and starting positions, from which r²SCAN relaxed it, with its middle held. A reconstruction may have been missed, and no other thickness was tried.", "The values leave out spin–orbit coupling."], "caution": "Some of these results are doubtful; see the notes after them.", "values": {"mean_surface_energy_J_per_m2": 1.08, "work_function_eV": [5.96, 6.27], "mean_tensile_surface_stress_averaged_over_directions_N_per_m": 0.5, "outer_atoms_move_out_from_slab_middle_A": [{"O": 0.01}, {"O": -0.05, "W": -0.41}]}, "structure": {"cell": {"a": 12.075, "b": 3.776, "c": 23.702, "beta": 94.38}, "sites": [["W", "2m", 0.0167, 0, 0.824], ["W", "2m", 0.1133, 0, 0.329], ["W", "2m", 0.1441, 0, 0.9739], ["W", "2m", 0.1767, 0, 0.6195], ["W", "2m", 0.2345, 0, 0.4856], ["W", "2m", 0.2728, 0, 0.1232], ["W", "2m", 0.308, 0, 0.7735], ["W", "2m", 0.3999, 0, 0.2755], ["W", "2m", 0.4351, 0, 0.9254], ["W", "2m", 0.4748, 0, 0.5683], ["O", "1a", 0, 0, 0], ["O", "1d", 0.5, 0, 0], ["O", "2m", 0.0359, 0, 0.6385], ["O", "2m", 0.0506, 0, 0.2591], ["O", "2m", 0.0827, 0, 0.8956], ["O", "2m", 0.1248, 0, 0.5321], ["O", "2m", 0.1254, 0, 0.1538], ["O", "2m", 0.1626, 0, 0.7909], ["O", "2m", 0.1706, 0, 0.4164], ["O", "2m", 0.2089, 0, 0.0507], ["O", "2m", 0.251, 0, 0.6869], ["O", "2m", 0.2582, 0, 0.3122], ["O", "2m", 0.2915, 0, 0.9486], ["O", "2m", 0.3209, 0, 0.5745], ["O", "2m", 0.3341, 0, 0.2061], ["O", "2m", 0.37, 0, 0.8449], ["O", "2m", 0.4013, 0, 0.4792], ["O", "2m", 0.4171, 0, 0.1029], ["O", "2m", 0.4558, 0, 0.7428], ["O", "2m", 0.4664, 0, 0.3621], ["O", "2n", 0.0193, 0.5, 0.818], ["O", "2n", 0.1127, 0.5, 0.3382], ["O", "2n", 0.1449, 0.5, 0.9733], ["O", "2n", 0.1805, 0.5, 0.6107], ["O", "2n", 0.2534, 0.5, 0.4886], ["O", "2n", 0.2703, 0.5, 0.1282], ["O", "2n", 0.3089, 0.5, 0.7661], ["O", "2n", 0.4009, 0.5, 0.2844], ["O", "2n", 0.4374, 0.5, 0.9226], ["O", "2n", 0.4737, 0.5, 0.562]], "relaxed_in": "r²SCAN", "starting_structure": "a measured one from the Crystallography Open Database", "slab": {"atoms": 78, "thickness_A": 12.0, "surface_cell": {"a": 3.78, "b": 23.7, "gamma": 90.0}}}, "ground_state": {"method": "r²SCAN", "program": "dft", "energy_above_hull_meV_per_atom": 4, "magnetic_order": "none"}, "notes_on_the_results": {"notes": ["Relaxing moves O atoms by up to 1.4 Å, so the values are of a face that has rearranged, and may no longer end as it was cut.", "The final run, on a finer mesh than the relaxation's, leaves forces of up to 0.11 eV/Å, so the moves are rough.", "In r²SCAN+U (U = 3 eV on W) the crystal is a metal. Here it's relaxed and cut without the U, which our slabs keep only for closed shells, or for magnets with a clear gap. The slab's d or f electrons may still have settled in other orbitals than the crystal's, which isn't checked directly.", "Another cut of this face gives 1.28 J/m², as the mean of its two sides.", "The remaining notes are on the crystal's structure and ground state.", "The ground state's Fermi level lies about 0.6 eV above a gap of about 1.2 eV, with 4 electrons between them for every 78 atoms."]}, "run_times": {"this_property": ["The learned potential PET-OMat, first guess at the structure, which DFT may not use (78 atoms): 28 s on 4 vCPUs (AMD EPYC).", "The learned potential PET-OMat, screening and relaxations of candidate slabs, 4 runs: from 3.3 min (at most 112 atoms, 1 face) to 16 min (at most 200 atoms, 7 faces) on 16 vCPUs, summing to 31 min.", "r²SCAN relaxation in a fixed cell, 6 runs (78 atoms, cell with vacuum): from 2.5 min (30 k-points, 11 steps) to 12 min (20 k-points, 9 steps) on 16 vCPUs, summing to 33 min.", "r²SCAN single point, 9 runs (78 atoms): from 81 s (45 k-points, cell with vacuum) to 6.5 min (270 k-points) on 16 vCPUs, summing to 29 min.", "Together these used 25 vCPU-hours.", "These runs were for 6 cuts of its faces together."]}}